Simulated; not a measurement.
{"material": "amorphous SiO₂/largely crystalline HfO₂ with an oxide layer of 75% Ta and 25% Sc", "family": "dipole layers between amorphous silica and largely crystalline hafnia", "design": {"dopant": "Sc", "codopant": "Ta", "share": 75}, "added_cations_1e14_per_cm2": {"Sc": 1.81, "Ta": 5.44}, "method": "Learned potentials made this structure. NEP89 quenched the two films, and PET-MAD relaxed them, and then, with every mass set to 25 u, melted the middle of the stack at 5000 K, held it at 3200 K for 4.5 ps, cooled it to 1400 K in 9 ps and then to 100 K, and relaxed it. r²SCAN at 500 eV (PAW, Γ point, dipole correction) then relaxed it for up to 12 steps, towards 0.12 eV/Å. Atoms tagged 0 stayed where the potentials put them, and those tagged 2 moved as one body. The undoped stacks' and crystalline oxides' values were calculated beforehand in the DFT code, with the same PAW files. A threshold shift is the vacuum step of a blank, which is the same stack with a layer of HfO₂, less this stack's.", "check_against_measurements": "This method missed its check: for six elements, differences between mean shifts were 0.32 V off, where 0.25 was allowed and predicting no change gives 0.44. That supports a large change's direction, and not its size. The other quantities are unchecked. Measured with Sc alone, in other stacks: −0.05 V for a whole film of its oxide, with fixed charge taken out (Adachi et al., ECS Transactions 11(4), 157, 2007).", "limits": "There is no silicon channel, gate metal or fixed charge, and the layer was put at the interface by hand. The potentials have no explicit long-range electrostatics. PET-MAD's energies favour large dipoles more than r²SCAN's do, so it probably exaggerates differences between layers. The slab's free faces can set its gap. The melt's height is fixed by an assumed volume for each oxide, which the added thickness mostly repeats.", "note": "This is one small glass. Its step scatters from glass to glass by 0.6 to 1.2 V, depending on the layer, so only the mean of many is a prediction. A state's shares are as the DFT code divides it among the atoms, and another division would give other shares.", "zero_of_the_shifts": "The blank only adds HfO₂ to HfO₂, which should shift nothing, yet its vacuum step lies 0.26 ± 0.05 V from that of the stack with no layer, for an unknown cause. So the zero of these shifts is unsure by about that much, and those from the blank were mostly more negative than the measured ones. This layer's mean shift is negative from the blank and positive from the stack with no layer, so the calculation doesn't show which way it moves a threshold.", "threshold_shift_of_all_cells_V": {"mean": -0.075, "standard_error": 0.071, "cells": 124, "mean_from_the_stack_with_no_layer": 0.193}, "r2SCAN": {"vacuum_step_hafnia_less_silica_eV": -1.383, "slab_gap_eV": 3.666, "highest_filled_state_shares": {"Si": 0.0, "O": 0.94, "Hf": 0.05, "Ta": 0.0, "Sc": 0.0}, "lowest_empty_state_shares": {"Si": 0.0, "O": 0.36, "Hf": 0.08, "Ta": 0.51, "Sc": 0.04}, "threshold_shift_V": -0.233, "largest_force_left_eV_per_angstrom": 0.097, "dopants": {"Sc": {"effective_coordination_number": 4.93, "oxygen_bond_angstrom": 2.073, "share_of_its_oxygens_on_Si": 0.1, "share_of_its_oxygens_on_Hf": 0.5}, "Ta": {"effective_coordination_number": 4.58, "oxygen_bond_angstrom": 1.911, "share_of_its_oxygens_on_Si": 0.27, "share_of_its_oxygens_on_Hf": 0.46}}, "Si_O_Si_bridges": 44, "oxygens_on_one_Si": 8, "O_O_bonds": 0}, "structure_from_the_learned_potentials": {"cell_angstrom": [10.5, 10.5, 29.0], "elements": "Si O Si O O O O O O Si O O O O Si Si O Si O Si O O O O Si O Si Si O O Si O O Si Si Si O O O Si O Si O O O Si Si Si Si O O O O O O O O O O O Si Si O O Si O O Si O O O O Hf O O O O O O O O O O O Hf Hf Hf O Hf O O O O O Hf Hf O O Hf O Hf O O O Hf O O O O Hf Hf O O Hf O O O O Hf Hf O O Hf Hf O O Hf O O Hf O O O Hf Hf O O O Hf O Hf O Hf O O O O O O O O O O Ta Ta O O O O O Ta O Ta O Sc Ta O Ta Sc O", "tags": "11101010110010101110000110000110000010011010110111100110111000100001110011112122211211121222111221212222121122212221211121121112211112211221222211111111111111111111111111", "positions_angstrom": [[3.607, 9.757, 11.331], [10.222, 0.778, 9.976], [1.489, 8.303, 12.463], [9.895, 1.526, 5.981], [6.009, 2.643, 12.076], [2.95, 8.216, 5.258], [2.084, 9.738, 11.941], [3.954, 6.67, 8.683], [8.537, 1.971, 11.562], [8.874, 0.565, 10.867], [7.539, 0.433, 5.212], [5.524, 9.154, 5.184], [1.753, 7.244, 11.254], [8.316, 4.594, 7.624], [6.717, 7.126, 10.615], [4.426, 3.384, 8.506], [3.332, 2.866, 12.371], [7.202, 4.608, 8.795], [1.691, 2.146, 10.513], [0.412, 2.685, 6.524], [1.203, 8.597, 7.17], [1.874, 0.763, 8.148], [1.94, 2.366, 6.107], [7.24, 6.025, 9.56], [8.794, 8.559, 12.567], [10.326, 4.081, 5.959], [7.068, 9.426, 5.654], [8.041, 10.284, 8.253], [0.317, 2.795, 8.152], [5.871, 8.161, 9.669], [1.8, 2.436, 12.11], [9.375, 7.399, 7.204], [2.1, 6.208, 6.753], [9.219, 7.242, 5.586], [4.06, 9.236, 5.913], [2.875, 1.327, 6.958], [8.86, 10.106, 12.142], [3.12, 4.274, 8.178], [8.546, 5.795, 5.261], [7.442, 3.145, 11.506], [5.724, 6.498, 11.767], [1.636, 7.568, 5.98], [7.996, 8.174, 13.916], [5.764, 4.244, 8.153], [7.433, 3.504, 9.941], [4.555, 2.296, 11.469], [8.265, 1.59, 6.089], [4.435, 8.215, 8.91], [0.592, 6.671, 10.291], [4.493, 3.01, 10.045], [7.78, 10.402, 9.833], [0.289, 7.352, 5.054], [3.415, 0.221, 5.914], [10.099, 5.781, 11.241], [3.49, 9.131, 9.845], [9.588, 9.929, 7.918], [3.54, 5.492, 13.388], [4.29, 0.711, 11.311], [8.004, 7.779, 11.358], [7.849, 1.303, 7.668], [10.303, 8.498, 7.967], [2.657, 5.803, 8.227], [1.374, 5.782, 9.21], [7.112, 9.356, 7.286], [8.732, 4.411, 6.08], [4.313, 8.902, 7.464], [8.168, 8.371, 5.052], [0.877, 1.615, 9.181], [10.4, 8.278, 12.731], [10.412, 7.933, 9.497], [4.19, 2.051, 7.604], [7.878, 3.098, 5.588], [4.276, 10.024, 18.372], [4.287, 1.022, 20.259], [0.831, 6.014, 20.263], [7.623, 9.522, 16.536], [0.824, 4.353, 23.947], [3.11, 1.146, 18.033], [4.325, 4.353, 23.947], [0.825, 9.602, 23.947], [9.577, 1.944, 21.938], [5.055, 8.505, 17.108], [10.059, 9.344, 18.154], [7.825, 9.601, 23.946], [8.119, 10.146, 18.279], [7.33, 4.677, 18.273], [6.083, 7.239, 19.87], [4.326, 9.602, 23.947], [2.664, 7.617, 19.957], [6.076, 9.919, 22.127], [6.074, 1.946, 21.938], [9.576, 9.918, 22.126], [0.171, 6.902, 18.025], [7.886, 6.413, 16.516], [1.057, 4.941, 18.48], [2.574, 8.451, 23.518], [4.322, 7.161, 23.885], [2.542, 7.455, 16.154], [9.576, 3.202, 23.52], [7.826, 3.274, 19.723], [4.326, 5.786, 22.417], [7.827, 4.352, 23.948], [7.828, 7.16, 23.888], [4.327, 1.912, 23.894], [9.865, 7.645, 19.799], [2.575, 4.671, 22.129], [0.769, 0.891, 20.232], [4.507, 8.814, 12.271], [9.576, 4.666, 22.125], [6.076, 3.201, 23.52], [9.576, 8.451, 23.518], [7.926, 0.736, 20.256], [0.825, 7.16, 23.891], [4.327, 0.54, 22.422], [2.57, 7.197, 21.933], [4.363, 6.228, 20.433], [0.826, 1.911, 23.893], [2.849, 6.278, 18.426], [9.821, 5.861, 16.06], [7.034, 7.95, 15.628], [2.577, 1.949, 21.939], [5.526, 3.362, 18.589], [9.545, 2.142, 19.814], [2.575, 3.203, 23.522], [0.612, 3.34, 19.686], [0.907, 8.578, 20.369], [2.367, 1.996, 19.729], [6.077, 4.669, 22.129], [6.076, 7.195, 21.935], [6.182, 1.918, 19.799], [7.688, 5.961, 20.11], [3.324, 2.189, 15.552], [9.463, 4.574, 17.767], [7.827, 0.536, 22.42], [0.825, 5.788, 22.417], [7.287, 3.47, 16.678], [5.773, 6.157, 18.139], [7.826, 1.91, 23.889], [0.827, 0.539, 22.421], [5.278, 7.261, 14.767], [7.828, 5.786, 22.418], [9.579, 7.194, 21.935], [6.075, 8.452, 23.517], [2.577, 9.923, 22.13], [7.849, 8.499, 19.473], [0.694, 3.579, 12.467], [2.702, 3.656, 18.517], [1.483, 10.145, 15.89], [4.486, 8.716, 19.887], [8.436, 1.415, 14.991], [2.477, 8.922, 18.264], [6.129, 0.448, 18.379], [0.462, 2.367, 16.072], [0.908, 8.653, 16.983], [4.081, 6.754, 17.066], [8.038, 4.356, 12.408], [1.449, 1.402, 13.341], [9.284, 4.196, 14.824], [2.494, 7.762, 13.62], [9.064, 1.505, 17.906], [4.456, 7.058, 13.102], [4.016, 5.119, 16.176], [9.855, 4.765, 12.884], [1.176, 5.082, 16.39], [2.182, 5.945, 14.798], [1.724, 1.385, 15.224], [10.353, 7.825, 15.71], [8.908, 2.633, 16.114], [4.049, 3.258, 17.164], [0.255, 5.964, 14.002]]}, "structure_after_r2SCAN": {"cell_angstrom": [10.5, 10.5, 29.0], "elements": "Si O Si O O O O O O Si O O O O Si Si O Si O Si O O O O Si O Si Si O O Si O O Si Si Si O O O Si O Si O O O Si Si Si Si O O O O O O O O O O O Si Si O O Si O O Si O O O O Hf O O O O O O O O O O O Hf Hf Hf O Hf O O O O O Hf Hf O O Hf O Hf O O O Hf O O O O Hf Hf O O Hf O O O O Hf Hf O O Hf Hf O O Hf O O Hf O O O Hf Hf O O O Hf O Hf O Hf O O O O O O O O O O Ta Ta O O O O O Ta O Ta O Sc Ta O Ta Sc O", "tags": "11101010110010101110000110000110000010011010110111100110111000100001110011112122211211121222111221212222121122212221211121121112211112211221222211111111111111111111111111", "positions_angstrom": [[3.723, 9.797, 11.332], [10.25, 0.795, 9.978], [1.598, 8.315, 12.397], [9.895, 1.526, 5.981], [6.049, 2.728, 12.104], [2.95, 8.216, 5.258], [2.196, 9.754, 11.915], [3.954, 6.67, 8.683], [8.543, 1.978, 11.551], [8.9, 0.58, 10.861], [7.539, 0.433, 5.212], [5.524, 9.154, 5.184], [1.837, 7.263, 11.179], [8.316, 4.594, 7.624], [6.815, 7.154, 10.558], [4.426, 3.384, 8.506], [3.37, 2.969, 12.315], [7.206, 4.607, 8.79], [1.742, 2.182, 10.454], [0.412, 2.685, 6.524], [1.203, 8.597, 7.17], [1.874, 0.763, 8.148], [1.94, 2.366, 6.107], [7.312, 6.039, 9.515], [8.894, 8.576, 12.51], [10.326, 4.081, 5.959], [7.068, 9.426, 5.654], [8.041, 10.284, 8.253], [0.317, 2.795, 8.152], [5.933, 8.151, 9.609], [1.855, 2.494, 12.035], [9.375, 7.399, 7.204], [2.1, 6.208, 6.753], [9.219, 7.242, 5.586], [4.06, 9.236, 5.913], [2.875, 1.327, 6.958], [8.933, 10.135, 12.144], [3.12, 4.274, 8.178], [8.546, 5.795, 5.261], [7.491, 3.187, 11.515], [5.866, 6.513, 11.728], [1.636, 7.568, 5.98], [8.115, 8.158, 13.861], [5.764, 4.244, 8.153], [7.452, 3.524, 9.946], [4.612, 2.356, 11.478], [8.265, 1.59, 6.089], [4.474, 8.21, 8.9], [0.633, 6.713, 10.26], [4.542, 3.016, 10.037], [7.797, 10.415, 9.837], [0.289, 7.352, 5.054], [3.415, 0.221, 5.914], [10.123, 5.854, 11.199], [3.594, 9.174, 9.847], [9.588, 9.929, 7.918], [3.731, 5.53, 13.319], [4.361, 0.769, 11.353], [8.096, 7.837, 11.281], [7.849, 1.303, 7.668], [10.303, 8.498, 7.967], [2.657, 5.803, 8.227], [1.361, 5.783, 9.184], [7.112, 9.356, 7.286], [8.732, 4.411, 6.08], [4.313, 8.902, 7.464], [8.168, 8.371, 5.052], [0.891, 1.624, 9.168], [10.504, 8.306, 12.643], [10.443, 7.976, 9.497], [4.19, 2.051, 7.604], [7.878, 3.098, 5.588], [4.549, 10.239, 18.174], [4.547, 1.251, 20.1], [1.104, 6.271, 20.112], [7.905, 9.667, 16.399], [1.098, 4.622, 23.783], [3.415, 1.392, 17.857], [4.599, 4.622, 23.783], [1.099, 9.871, 23.784], [9.851, 2.213, 21.774], [5.314, 8.735, 16.888], [10.303, 9.528, 18.009], [8.099, 9.87, 23.783], [8.375, 10.357, 18.129], [7.566, 4.922, 18.149], [6.344, 7.49, 19.714], [4.6, 9.87, 23.783], [2.946, 7.842, 19.785], [6.35, 10.188, 21.964], [6.348, 2.215, 21.774], [9.85, 10.187, 21.963], [0.421, 7.097, 17.875], [8.112, 6.595, 16.474], [1.302, 5.148, 18.365], [2.848, 8.72, 23.354], [4.596, 7.43, 23.721], [2.726, 7.599, 16.015], [9.85, 3.471, 23.356], [8.074, 3.498, 19.574], [4.6, 6.055, 22.253], [8.102, 4.621, 23.784], [8.102, 7.429, 23.724], [4.601, 2.181, 23.73], [10.141, 7.903, 19.645], [2.849, 4.94, 21.965], [1.038, 1.13, 20.059], [4.667, 8.863, 12.24], [9.85, 4.935, 21.961], [6.35, 3.47, 23.357], [9.85, 8.72, 23.355], [8.2, 0.969, 20.096], [1.1, 7.429, 23.728], [4.601, 0.808, 22.258], [2.844, 7.466, 21.77], [4.631, 6.481, 20.267], [1.1, 2.18, 23.729], [3.098, 6.47, 18.28], [10.024, 6.054, 15.957], [7.171, 8.098, 15.612], [2.851, 2.218, 21.776], [5.733, 3.604, 18.494], [9.796, 2.392, 19.658], [2.85, 3.472, 23.358], [0.871, 3.577, 19.588], [1.195, 8.82, 20.188], [2.635, 2.224, 19.583], [6.351, 4.938, 21.966], [6.35, 7.464, 21.772], [6.434, 2.147, 19.635], [7.931, 6.197, 19.956], [3.457, 2.428, 15.377], [9.684, 4.781, 17.681], [8.101, 0.805, 22.256], [1.099, 6.057, 22.254], [7.461, 3.658, 16.599], [5.997, 6.424, 17.974], [8.1, 2.179, 23.726], [1.101, 0.808, 22.257], [5.407, 7.315, 14.76], [8.102, 6.055, 22.254], [9.853, 7.463, 21.772], [6.35, 8.72, 23.354], [2.851, 10.192, 21.966], [8.097, 8.737, 19.342], [0.748, 3.634, 12.391], [2.938, 3.861, 18.369], [1.719, 10.318, 15.796], [4.778, 8.961, 19.701], [8.499, 1.621, 14.859], [2.776, 9.106, 18.079], [6.394, 0.676, 18.199], [0.595, 2.547, 15.87], [1.147, 8.799, 16.829], [4.306, 6.939, 16.891], [8.128, 4.382, 12.401], [1.534, 1.438, 13.236], [9.382, 4.396, 14.77], [2.645, 7.768, 13.514], [9.305, 1.709, 17.753], [4.63, 7.103, 13.063], [4.195, 5.27, 16.079], [9.946, 4.846, 12.829], [1.359, 5.222, 16.289], [2.362, 6.004, 14.707], [1.891, 1.549, 15.099], [10.579, 8.002, 15.546], [9.045, 2.803, 15.989], [4.28, 3.403, 17.022], [0.44, 6.028, 13.904]]}, "run_times": ["melt and quench of 2 cells with the learned potential PET-MAD, 64 runs (170 atoms): 2,195 to 5,505 s each on 4 vCPUs (AMD EPYC, Intel Xeon).", "r²SCAN relaxation, 126 runs (170 atoms): 146 to 971 s each on 16 vCPUs (AMD EPYC, Intel Xeon).", "HSE06 single point, 4 runs (170 atoms): 446 to 531 s each on 16 vCPUs (AMD EPYC)."]}